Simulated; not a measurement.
{"formula": "Nb4WMn5", "space_group": "P4/mmm", "property": "Bader charges", "method": {"name": "r²SCAN, with Bader's analysis of the density", "program": "our DFT code", "known_error": "In our tests on over 100 crystals, our DFT code's and VASP's mean charges of an element differed by 0.01 e in the median, and by about 0.3 e at most, in perchlorates, where our DFT code's match a calculation with all the electrons."}, "notes": ["Sites are numbered by element in the order of the structure's list, and are given only where an element's atoms differ by 0.05 e or more.", "A Bader charge is not an oxidation state: in a salt it's usually smaller, and in an alloy it also counts how the atoms share the space.", "Our own script averages the atoms' charges, and gives any maximum of the density on a bond between two like atoms of a non-metal or metalloid to those atoms.", "Electrons between the atoms, as in an electride, count as an atom's unless the density has a maximum there.", "The values leave out spin–orbit coupling."], "structure": {"cell": {"a": 3.033, "c": 15.207}, "sites": [["Nb", "2g", 0, 0, 0.1993], ["Nb", "2g", 0, 0, 0.3997], ["W", "1a", 0, 0, 0], ["Mn", "1d", 0.5, 0.5, 0.5], ["Mn", "2h", 0.5, 0.5, 0.0953], ["Mn", "2h", 0.5, 0.5, 0.2977]], "relaxed_in": "r²SCAN", "starting_structure": "a calculated one from the Alexandria database"}, "values": {"mean_charges_e": {"Nb": 0.76, "W": 0.03, "Mn": -0.61}, "charges_of_unlike_sites_e": {"Mn1": -0.74, "Mn2": -0.42, "Mn3": -0.73}, "mean_basin_volumes_Å3": {"Nb": 14.0, "W": 16.1, "Mn": 13.5}}, "ground_state": {"method": "r²SCAN", "program": "our DFT code", "energy_above_hull_meV_per_atom": 128, "magnetic_order": "none"}, "run_times": {"this_property": ["Our DFT code, r²SCAN single point with Bader charges (10 atoms, 676 k-points): 34 s on 4 vCPUs (AMD EPYC)."]}}